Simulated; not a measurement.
{"formula": "LaZr2F11", "space_group": "Ibam", "property": "spin–orbit splittings at the band edges", "method": {"name": "r²SCAN with spin–orbit coupling", "program": "dft", "known_error": "In our tests on 11 semiconductors with no atom heavier than tellurium, r²SCAN's split-off energies were typically 5% under the measured ones (in Carrier and Wei, arXiv:cond-mat/0403409), while its gaps are usually too narrow, and its spin splittings have had only one test against measurement (Sakano et al., arXiv:1205.3005)."}, "notes": ["The bands, and so the gap, were made self-consistent with spin–orbit coupling, with no atom moved.", "The crystal has an inversion, which with time reversal keeps every level twofold, so no band's spins are split.", "Coordinates of k are in the reciprocal axes of the conventional cell.", "The remaining notes are on the crystal's structure and ground state.", "The gap of a halide in r²SCAN is typically 25 to 35% too narrow, by our tests."], "structure": {"cell": {"a": 7.811, "b": 10.144, "c": 11.139}, "sites": [["La", "4a", 0, 0, 0.25], ["Zr", "8j", 0.1317, 0.3195, 0], ["F", "4d", 0.5, 0, 0], ["F", "8j", 0.1306, 0.7197, 0], ["F", "16k", 0.1027, 0.1869, 0.1353], ["F", "16k", 0.2371, 0.0772, 0.3725]], "relaxed_in": "r²SCAN", "starting_structure": "a calculated one from the Materials Project"}, "values": {"r²SCAN_gap_without_the_coupling_eV": 6.72, "r²SCAN_gap_with_the_coupling_eV": 6.71, "valence_top_at": "near k = (0.17, 0, 1)", "conduction_bottom_at": "Γ", "valence_spin_splitting_meV": 0, "valence_spin_splitting_coefficient_α_eV_Å": 0, "conduction_spin_splitting_meV": 0, "conduction_spin_splitting_coefficient_α_eV_Å": 0}, "ground_state": {"method": "r²SCAN", "program": "dft", "energy_above_hull_meV_per_atom": 11, "magnetic_order": "none"}, "notes_on_the_results": {"notes": ["Without the coupling, neither edge is a threefold level that lies clear of the other bands, so no split-off energy is given."]}, "run_times": {"this_property": ["r²SCAN+SOC single point with band energies (28 atoms, 3×3×3 k-mesh, with a search for the band edges over many further k-points): 17 s on 16 vCPUs (AMD EPYC)."]}}